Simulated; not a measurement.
{"formula": "Y8GeSe3S3", "space_group": "R-3m", "property": "plasma frequency and Fermi velocity", "method": {"name": "r²SCAN", "program": "The DFT code and BoltzTraP2 26.3.1", "known_error": "In our tests on 28 metals, its plasma frequencies missed the measured ones by 13% in the median and were mostly too high, most of all in the magnets Fe and FeSn, at 1.7 and 2.6 times the measured."}, "notes": ["BoltzTraP2 interpolated the bands from 3281 irreducible k-points. The sums over the Fermi surface are at 300 K, without spin–orbit coupling. The plasma frequency is Drude's, unscreened. All electrons are taken to have one mean free path λ, which isn't calculated. Correlations that make electrons heavier are left out."], "values": {"plasma_frequency_eV": 2.47, "rms_fermi_velocity_1e5_m_per_s": 3.96, "resistivity_times_mean_free_path_1e-16_ohm_m2": 34.9, "lowest_plasma_frequency_eV": 2.02, "highest_plasma_frequency_eV": 2.66, "resistivity_times_mean_free_path_along_best_axis_1e-16_ohm_m2": 30.5, "resistivity_times_mean_free_path_along_worst_axis_1e-16_ohm_m2": 48.8}, "structure": {"cell": {"a": 7.961, "c": 19.763}, "sites": [["Y", "6c", 0, 0, 0.2575], ["Y", "18h", 0.1642, 0.8358, 0.5878], ["Ge", "3a", 0, 0, 0], ["Se", "9d", 0.5, 0, 0.5], ["S", "9e", 0.5, 0, 0]], "relaxed_in": "r²SCAN", "starting_structure": "a calculated one from the Alexandria database"}, "ground_state": {"method": "r²SCAN", "program": "dft", "energy_above_hull_meV_per_atom": 16, "magnetic_order": "none"}, "notes_on_the_results": {"notes": ["The plasma frequency is 2.66 eV in the ab plane and 2.02 along c, with a root mean square of 2.47. On their own k-mesh, these sums have 0.36 states per eV and atom at the Fermi level.", "The resistivity times λ is 30.5 × 10⁻¹⁶ Ω m² in the ab plane and 48.8 along c, with a harmonic mean of 34.9."]}, "run_times": {"this_property": ["r²SCAN single point with band energies, 12 runs (15 atoms, 5×5×5 k-mesh): from 8 s (bands at 32 k-points) to 93 s (bands at 1,640 k-points) on 16 vCPUs, summing to 7.9 min.", "BoltzTraP2, band interpolation and Boltzmann transport, 5 runs (15 atoms, 6 bands): from 3 s (32 irreducible k-points) to 14 s (1,156 irreducible k-points) on 4 vCPUs (AMD EPYC), summing to 28 s.", "BoltzTraP2, band interpolation and Boltzmann transport (15 atoms, 6 bands, 3,281 irreducible k-points): 40 s on 32 vCPUs (AMD EPYC).", "Together these used 2.5 vCPU-hours."]}}